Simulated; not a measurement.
{"material": "amorphous Si₀.₈Y₀.₂O₁.₉ on GaN", "family": "amorphous insulators on GaN and silicon carbide", "design": {"channel": "GaN", "host": "Si", "guest": "Y", "share": 0.2, "nitrogen": 0}, "what": "one periodic stack of amorphous Si₀.₈Y₀.₂O₁.₉ and GaN(0001), with two interfaces", "formula": "Ga120Y8H18N120O85Si32", "method": "Quenched from the melt with the learned potential PET-MAD, and partly relaxed in r²SCAN with the channel's inner planes held. The barriers use this stack's line-up, HSE06 edges for the channel, and dielectric-dependent PBE0 edges for the vibrating glass. The channel is two mirrored halves, whose backs are capped with hydrogen and face each other across a gap.", "check_against_measurements": {"summary": "Barriers for holes were compared with 18 photoemission values from three groups, mostly of simple oxides on GaN. A change of insulator within one group's values was 0.63 eV off, against 1.03 eV for predicting no change, but among the metal oxides alone it was hardly better than predicting no change. Barriers for electrons failed the same check (1.6 eV off, no better than no change), and oxynitrides, the interface's own dipole and the other properties are unchecked.", "properties": {"barrier for holes": {"bar": "missed, with an error in a change of 0.63 eV, where 0.5 was allowed and predicting no change gives 1.03", "least_change_taken_as_resolved": "0.65 eV"}}, "failed": {"barrier for electrons": "an error in a change of 1.63 eV, against a bar of 0.50 and 1.60 for predicting no change"}}, "known_limit": "Against 12 measured cases on GaN and SiC, ten of this method's conduction edges were within about 0.8 eV, as often high as low. MgO's was about 3 eV too low, and that of an oxide of Al and Ti 1.5 eV too high. So a change in the barrier for electrons between insulators was no better than predicting none.", "caveats": ["By our own rule, a cell is partly crystallised if its cations' strongest Bragg peak is over half a perfect crystal's. Glassy ones have 0.15 to 0.4 of it, and some lie between.", "The hybrid's gaps of these glasses can miss those of real films by about 2 eV either way. Silica's is 9.9 eV against a measured 8.9 (Afanas'ev and Stesmans, 2000), and MgO's barriers on GaN are 2.3 eV for holes and 0.1 for electrons, against a measured 1.2 and 2.8 (Supardan and colleagues, 2019)."], "against_photoemission": "This very pair wasn't compared. In the check's SiO₂ on GaN, the barrier for holes is within 0.1 eV of the median of 2 series of measurements (whose values span 1.2 eV). This design may miss by another amount.", "quench_ps": 13.8, "partly_crystallised": false, "strongest_bragg_peak_of_the_cations": 0.238, "barriers_ev": {"electrons": 3.37, "holes": 2.022}, "r2scan_gap_at_one_k_point_ev": 1.999, "largest_force_left_ev_angstrom": 0.097, "structure_from_learned_potential": {"lattice_angstrom": [[9.567, 5.524, 0.0], [-9.567, 5.524, 0.0], [0.0, 0.0, 46.546]], "sites_fractional": [["Ga", 0.9984, 0.4989, 0.6019], ["Ga", 0.1663, 0.838, 0.6036], ["Ga", 0.9926, 0.9956, 0.6021], ["Ga", 0.1774, 0.3254, 0.6023], ["Ga", 0.3269, 0.667, 0.6032], ["Ga", 0.3258, 0.1792, 0.6013], ["Ga", 0.4936, 0.4976, 0.6044], ["Ga", 0.6618, 0.8332, 0.6008], ["Ga", 0.5018, 0.0033, 0.6037], ["Ga", 0.6598, 0.3274, 0.604], ["Ga", 0.829, 0.6627, 0.6029], ["Ga", 0.8376, 0.1694, 0.6013], ["N", 0.1649, 0.6709, 0.5886], ["N", 0.3333, 0.0087, 0.5913], ["N", 0.1535, 0.1554, 0.5857], ["N", 0.3324, 0.5039, 0.5898], ["N", 0.4929, 0.833, 0.5894], ["N", 0.501, 0.3374, 0.5887], ["N", 0.662, 0.6636, 0.5885], ["N", 0.8289, 0.9984, 0.5883], ["N", 0.6688, 0.1677, 0.5888], ["N", 0.8275, 0.4944, 0.5899], ["N", 0.9967, 0.8293, 0.5897], ["N", 0.0103, 0.3373, 0.5893], ["Ga", 0.1667, 0.6674, 0.547], ["Ga", 0.3333, 0.0013, 0.5479], ["Ga", 0.1649, 0.1654, 0.5454], ["Ga", 0.3338, 0.5008, 0.5474], ["Ga", 0.4988, 0.8332, 0.5472], ["Ga", 0.5011, 0.3348, 0.5471], ["Ga", 0.6658, 0.6655, 0.5472], ["Ga", 0.8333, 0.9999, 0.5467], ["Ga", 0.6669, 0.1671, 0.5471], ["Ga", 0.8319, 0.499, 0.5475], ["Ga", 0.9997, 0.8328, 0.5474], ["Ga", 0.0022, 0.3342, 0.5472], ["N", 0.0, 0.5, 0.5332], ["N", 0.1667, 0.8333, 0.5332], ["N", 0.0, 0.0, 0.5332], ["N", 0.1667, 0.3333, 0.5332], ["N", 0.3333, 0.6667, 0.5332], ["N", 0.3333, 0.1667, 0.5332], ["N", 0.5, 0.5, 0.5332], ["N", 0.6667, 0.8333, 0.5332], ["N", 0.5, 0.0, 0.5332], ["N", 0.6667, 0.3333, 0.5332], ["N", 0.8333, 0.6667, 0.5332], ["N", 0.8333, 0.1667, 0.5332], ["Ga", 0.0, 0.5, 0.4912], ["Ga", 0.1667, 0.8333, 0.4912], ["Ga", 0.0, 0.0, 0.4912], ["Ga", 0.1667, 0.3333, 0.4912], ["Ga", 0.3333, 0.6667, 0.4912], ["Ga", 0.3333, 0.1667, 0.4912], ["Ga", 0.5, 0.5, 0.4912], ["Ga", 0.6667, 0.8333, 0.4912], ["Ga", 0.5, 0.0, 0.4912], ["Ga", 0.6667, 0.3333, 0.4912], ["Ga", 0.8333, 0.6667, 0.4912], ["Ga", 0.8333, 0.1667, 0.4912], ["N", 0.1667, 0.6667, 0.4774], ["N", 0.3333, 1.0, 0.4774], ["N", 0.1667, 0.1667, 0.4774], ["N", 0.3333, 0.5, 0.4774], ["N", 0.5, 0.8333, 0.4774], ["N", 0.5, 0.3333, 0.4774], ["N", 0.6667, 0.6667, 0.4774], ["N", 0.8333, 1.0, 0.4774], ["N", 0.6667, 0.1667, 0.4774], ["N", 0.8333, 0.5, 0.4774], ["N", 0.0, 0.8333, 0.4774], ["N", 1.0, 0.3333, 0.4774], ["Ga", 0.1667, 0.6667, 0.4354], ["Ga", 0.3333, 1.0, 0.4354], ["Ga", 0.1667, 0.1667, 0.4354], ["Ga", 0.3333, 0.5, 0.4354], ["Ga", 0.5, 0.8333, 0.4354], ["Ga", 0.5, 0.3333, 0.4354], ["Ga", 0.6667, 0.6667, 0.4354], ["Ga", 0.8333, 1.0, 0.4354], ["Ga", 0.6667, 0.1667, 0.4354], ["Ga", 0.8333, 0.5, 0.4354], ["Ga", 0.0, 0.8333, 0.4354], ["Ga", 1.0, 0.3333, 0.4354], ["N", 0.0, 0.5, 0.4216], ["N", 0.1667, 0.8333, 0.4216], ["N", 0.0, 0.0, 0.4216], ["N", 0.1667, 0.3333, 0.4216], ["N", 0.3333, 0.6667, 0.4216], ["N", 0.3333, 0.1667, 0.4216], ["N", 0.5, 0.5, 0.4216], ["N", 0.6667, 0.8333, 0.4216], ["N", 0.5, 0.0, 0.4216], ["N", 0.6667, 0.3333, 0.4216], ["N", 0.8333, 0.6667, 0.4216], ["N", 0.8333, 0.1667, 0.4216], ["Ga", 0.0, 0.5, 0.3796], ["Ga", 0.1667, 0.8333, 0.3796], ["Ga", 0.0, 0.0, 0.3796], ["Ga", 0.1667, 0.3333, 0.3796], ["Ga", 0.3333, 0.6667, 0.3796], ["Ga", 0.3333, 0.1667, 0.3796], ["Ga", 0.5, 0.5, 0.3796], ["Ga", 0.6667, 0.8333, 0.3796], ["Ga", 0.5, 0.0, 0.3796], ["Ga", 0.6667, 0.3333, 0.3796], ["Ga", 0.8333, 0.6667, 0.3796], ["Ga", 0.8333, 0.1667, 0.3796], ["N", 0.1667, 0.6667, 0.3658], ["N", 0.3333, 1.0, 0.3658], ["N", 0.1667, 0.1667, 0.3658], ["N", 0.3333, 0.5, 0.3658], ["N", 0.5, 0.8333, 0.3658], ["N", 0.5, 0.3333, 0.3658], ["N", 0.6667, 0.6667, 0.3658], ["N", 0.8333, 1.0, 0.3658], ["N", 0.6667, 0.1667, 0.3658], ["N", 0.8333, 0.5, 0.3658], ["N", 0.0, 0.8333, 0.3658], ["N", 1.0, 0.3333, 0.3658], ["H", 0.3333, 1.0, 0.3439], ["H", 0.1667, 0.1667, 0.3439], ["H", 0.3333, 0.5, 0.3439], ["H", 0.5, 0.8333, 0.3439], ["H", 0.6667, 0.6667, 0.3439], ["H", 0.6667, 0.1667, 0.3439], ["H", 0.8333, 0.5, 0.3439], ["H", 0.0, 0.8333, 0.3439], ["H", 1.0, 0.3333, 0.3439], ["Ga", 0.0039, 0.5014, 0.0039], ["Ga", 0.1771, 0.8425, 0.9993], ["Ga", 0.0062, 0.0174, 0.9988], ["Ga", 0.1882, 0.3331, 0.9943], ["Ga", 0.3218, 0.6514, 0.0012], ["Ga", 0.3406, 0.1763, 0.9966], ["Ga", 0.4941, 0.4911, 0.996], ["Ga", 0.6681, 0.8284, 0.0016], ["Ga", 0.5029, 0.997, 0.0027], ["Ga", 0.6725, 0.337, 0.9993], ["Ga", 0.8367, 0.671, 0.003], ["Ga", 0.8408, 0.1689, 0.0063], ["N", 0.1674, 0.6711, 0.0143], ["N", 0.3395, 0.0065, 0.0146], ["N", 0.1745, 0.1669, 0.0146], ["N", 0.3399, 0.5008, 0.0147], ["N", 0.4969, 0.8234, 0.0132], ["N", 0.5103, 0.335, 0.013], ["N", 0.6643, 0.6589, 0.0142], ["N", 0.8339, 0.9999, 0.0147], ["N", 0.6736, 0.1709, 0.0132], ["N", 0.8369, 0.5022, 0.0146], ["N", 0.0052, 0.8427, 0.0111], ["N", 0.0098, 0.3347, 0.0126], ["Ga", 0.1682, 0.6688, 0.0564], ["Ga", 0.3334, 0.0023, 0.0556], ["Ga", 0.169, 0.1677, 0.0553], ["Ga", 0.3346, 0.4991, 0.0556], ["Ga", 0.4991, 0.831, 0.0557], ["Ga", 0.5, 0.3334, 0.0548], ["Ga", 0.6642, 0.6635, 0.0557], ["Ga", 0.834, 0.9987, 0.0568], ["Ga", 0.6664, 0.1678, 0.0564], ["Ga", 0.8325, 0.4996, 0.0566], ["Ga", 0.0021, 0.8362, 0.055], ["Ga", 0.0041, 0.3343, 0.0559], ["N", 0.0, 0.5, 0.0695], ["N", 0.1667, 0.8333, 0.0695], ["N", 0.0, 0.0, 0.0695], ["N", 0.1667, 0.3333, 0.0695], ["N", 0.3333, 0.6667, 0.0695], ["N", 0.3333, 0.1667, 0.0695], ["N", 0.5, 0.5, 0.0695], ["N", 0.6667, 0.8333, 0.0695], ["N", 0.5, 0.0, 0.0695], ["N", 0.6667, 0.3333, 0.0695], ["N", 0.8333, 0.6667, 0.0695], ["N", 0.8333, 0.1667, 0.0695], ["Ga", 0.0, 0.5, 0.1116], ["Ga", 0.1667, 0.8333, 0.1116], ["Ga", 0.0, 0.0, 0.1116], ["Ga", 0.1667, 0.3333, 0.1116], ["Ga", 0.3333, 0.6667, 0.1116], ["Ga", 0.3333, 0.1667, 0.1116], ["Ga", 0.5, 0.5, 0.1116], ["Ga", 0.6667, 0.8333, 0.1116], ["Ga", 0.5, 0.0, 0.1116], ["Ga", 0.6667, 0.3333, 0.1116], ["Ga", 0.8333, 0.6667, 0.1116], ["Ga", 0.8333, 0.1667, 0.1116], ["N", 0.1667, 0.6667, 0.1253], ["N", 0.3333, 1.0, 0.1253], ["N", 0.1667, 0.1667, 0.1253], ["N", 0.3333, 0.5, 0.1253], ["N", 0.5, 0.8333, 0.1253], ["N", 0.5, 0.3333, 0.1253], ["N", 0.6667, 0.6667, 0.1253], ["N", 0.8333, 1.0, 0.1253], ["N", 0.6667, 0.1667, 0.1253], ["N", 0.8333, 0.5, 0.1253], ["N", 0.0, 0.8333, 0.1253], ["N", 1.0, 0.3333, 0.1253], ["Ga", 0.1667, 0.6667, 0.1674], ["Ga", 0.3333, 1.0, 0.1674], ["Ga", 0.1667, 0.1667, 0.1674], ["Ga", 0.3333, 0.5, 0.1674], ["Ga", 0.5, 0.8333, 0.1674], ["Ga", 0.5, 0.3333, 0.1674], ["Ga", 0.6667, 0.6667, 0.1674], ["Ga", 0.8333, 1.0, 0.1674], ["Ga", 0.6667, 0.1667, 0.1674], ["Ga", 0.8333, 0.5, 0.1674], ["Ga", 0.0, 0.8333, 0.1674], ["Ga", 1.0, 0.3333, 0.1674], ["N", 0.0, 0.5, 0.1811], ["N", 0.1667, 0.8333, 0.1811], ["N", 0.0, 0.0, 0.1811], ["N", 0.1667, 0.3333, 0.1811], ["N", 0.3333, 0.6667, 0.1811], ["N", 0.3333, 0.1667, 0.1811], ["N", 0.5, 0.5, 0.1811], ["N", 0.6667, 0.8333, 0.1811], ["N", 0.5, 0.0, 0.1811], ["N", 0.6667, 0.3333, 0.1811], ["N", 0.8333, 0.6667, 0.1811], ["N", 0.8333, 0.1667, 0.1811], ["Ga", 0.0, 0.5, 0.2232], ["Ga", 0.1667, 0.8333, 0.2232], ["Ga", 0.0, 0.0, 0.2232], ["Ga", 0.1667, 0.3333, 0.2232], ["Ga", 0.3333, 0.6667, 0.2232], ["Ga", 0.3333, 0.1667, 0.2232], ["Ga", 0.5, 0.5, 0.2232], ["Ga", 0.6667, 0.8333, 0.2232], ["Ga", 0.5, 0.0, 0.2232], ["Ga", 0.6667, 0.3333, 0.2232], ["Ga", 0.8333, 0.6667, 0.2232], ["Ga", 0.8333, 0.1667, 0.2232], ["N", 0.1667, 0.6667, 0.2369], ["N", 0.3333, 1.0, 0.2369], ["N", 0.1667, 0.1667, 0.2369], ["N", 0.3333, 0.5, 0.2369], ["N", 0.5, 0.8333, 0.2369], ["N", 0.5, 0.3333, 0.2369], ["N", 0.6667, 0.6667, 0.2369], ["N", 0.8333, 1.0, 0.2369], ["N", 0.6667, 0.1667, 0.2369], ["N", 0.8333, 0.5, 0.2369], ["N", 0.0, 0.8333, 0.2369], ["N", 1.0, 0.3333, 0.2369], ["H", 0.3333, 1.0, 0.2589], ["H", 0.1667, 0.1667, 0.2589], ["H", 0.3333, 0.5, 0.2589], ["H", 0.5, 0.8333, 0.2589], ["H", 0.6667, 0.6667, 0.2589], ["H", 0.6667, 0.1667, 0.2589], ["H", 0.8333, 0.5, 0.2589], ["H", 0.0, 0.8333, 0.2589], ["H", 1.0, 0.3333, 0.2589], ["O", 0.5064, 0.9846, 0.9643], ["Si", 0.1183, 0.8968, 0.8733], ["Y", 0.4122, 0.6443, 0.6828], ["O", 0.4346, 0.6705, 0.7335], ["Si", 0.7065, 0.5674, 0.8273], ["O", 0.2236, 0.8518, 0.9612], ["O", 0.8467, 0.3931, 0.7864], ["O", 0.1171, 0.7952, 0.7922], ["O", 0.7781, 0.8784, 0.7302], ["O", 0.9822, 0.3548, 0.6872], ["O", 0.6744, 0.477, 0.8572], ["O", 0.4953, 0.2254, 0.8376], ["O", 0.6928, 0.3779, 0.9577], ["Si", 0.156, 0.7754, 0.7596], ["Si", 0.9062, 0.3254, 0.8586], ["O", 0.3257, 0.3905, 0.8197], ["Si", 0.8745, 0.2082, 0.6723], ["O", 0.7475, 0.2894, 0.851], ["Si", 0.4388, 0.8794, 0.8352], ["Y", 0.9312, 0.0958, 0.844], ["O", 0.8128, 0.909, 0.8681], ["Si", 0.8382, 0.5124, 0.9474], ["O", 0.9841, 0.3137, 0.8306], ["O", 0.0978, 0.7472, 0.8833], ["O", 0.5749, 0.4244, 0.6995], ["O", 0.7973, 0.6437, 0.7216], ["O", 0.9877, 0.4893, 0.8684], ["Si", 0.7151, 0.7007, 0.9471], ["O", 0.3934, 0.3516, 0.8923], ["O", 0.9849, 0.3769, 0.7419], ["Si", 0.0261, 0.5917, 0.895], ["Si", 0.4325, 0.0477, 0.8852], ["Si", 0.0054, 0.0625, 0.7758], ["O", 0.971, 0.5042, 0.9627], ["O", 0.0046, 0.5366, 0.6404], ["O", 0.8858, 0.0237, 0.9217], ["O", 0.5284, 0.0104, 0.6424], ["O", 0.2806, 0.0175, 0.8743], ["O", 0.1591, 0.8749, 0.7346], ["Si", 0.5744, 0.7322, 0.8067], ["Si", 0.4336, 0.8201, 0.7376], ["Si", 0.0204, 0.0291, 0.6743], ["O", 0.587, 0.9323, 0.7509], ["O", 0.2074, 0.5097, 0.9683], ["O", 0.027, 0.613, 0.7517], ["Si", 0.236, 0.2279, 0.8202], ["Y", 0.2172, 0.5081, 0.8305], ["Si", 0.2366, 0.3067, 0.8829], ["O", 0.1277, 0.5217, 0.7909], ["O", 0.2087, 0.4282, 0.8746], ["O", 0.6051, 0.2838, 0.6424], ["O", 0.3119, 0.7921, 0.7601], ["O", 0.3014, 0.43, 0.6909], ["O", 0.6216, 0.651, 0.8287], ["O", 0.1513, 0.2182, 0.9127], ["O", 0.023, 0.9218, 0.8961], ["Y", 0.9357, 0.4967, 0.7096], ["Y", 0.4582, 0.3333, 0.933], ["O", 0.5185, 0.543, 0.6455], ["O", 0.1816, 0.1073, 0.6854], ["Si", 0.6722, 0.6844, 0.6517], ["O", 0.7365, 0.8306, 0.9658], ["O", 0.5502, 0.5322, 0.7503], ["O", 0.8967, 0.2039, 0.8788], ["O", 0.4052, 0.8468, 0.7049], ["Y", 0.12, 0.2966, 0.7211], ["O", 0.4971, 0.9791, 0.8642], ["Si", 0.8025, 0.7828, 0.708], ["Y", 0.2467, 0.9246, 0.6928], ["Si", 0.5754, 0.1469, 0.6623], ["Si", 0.8655, 0.9006, 0.8991], ["O", 0.2966, 0.137, 0.8041], ["O", 0.2719, 0.4119, 0.7532], ["O", 0.8789, 0.5385, 0.914], ["O", 0.5462, 0.2199, 0.89], ["O", 0.9372, 0.1096, 0.6862], ["O", 0.0812, 0.1142, 0.7463], ["Si", 0.1444, 0.6626, 0.6537], ["Y", 0.3951, 0.3084, 0.6723], ["O", 0.8711, 0.6742, 0.8212], ["O", 0.3987, 0.9771, 0.9163], ["O", 0.178, 0.8205, 0.644], ["O", 0.8355, 0.6533, 0.9603], ["O", 0.0099, 0.0055, 0.6407], ["O", 0.2856, 0.6519, 0.6444], ["Si", 0.0063, 0.8177, 0.8104], ["O", 0.1301, 0.576, 0.9176], ["O", 0.7043, 0.4097, 0.7454], ["O", 0.3747, 0.1293, 0.958], ["O", 0.31, 0.7297, 0.8406], ["O", 0.7611, 0.7482, 0.9147], ["O", 0.0395, 0.1424, 0.9669], ["O", 0.5701, 0.557, 0.9537], ["O", 0.4135, 0.9787, 0.8126], ["Si", 0.7234, 0.9195, 0.7587], ["O", 0.8512, 0.0562, 0.7738], ["O", 0.0813, 0.1629, 0.804], ["O", 0.6863, 0.7948, 0.781], ["O", 0.443, 0.1233, 0.682], ["O", 0.9451, 0.8739, 0.6903], ["O", 0.2974, 0.2915, 0.6295], ["Si", 0.6925, 0.3662, 0.7796], ["O", 0.0715, 0.9, 0.8404], ["Si", 0.4142, 0.5485, 0.758], ["Si", 0.6428, 0.4984, 0.7287], ["Si", 0.3719, 0.9809, 0.9499], ["O", 0.6577, 0.8139, 0.6398], ["O", 0.9656, 0.9103, 0.7899], ["Si", 0.0154, 0.1687, 0.9328], ["O", 0.342, 0.3393, 0.972], ["O", 0.5679, 0.8599, 0.8224], ["O", 0.8003, 0.6653, 0.6422], ["O", 0.1276, 0.6656, 0.6884], ["O", 0.7161, 0.1773, 0.6811], ["O", 0.431, 0.6243, 0.7895], ["O", 0.6568, 0.4622, 0.8], ["Si", 0.6198, 0.3101, 0.8598], ["Si", 0.0004, 0.4675, 0.7707], ["O", 0.9962, 0.3076, 0.9374], ["Si", 0.0888, 0.4725, 0.9443], ["Si", 0.4416, 0.1346, 0.8086], ["O", 0.6633, 0.7125, 0.6867], ["O", 0.5604, 0.2095, 0.7836], ["O", 0.8813, 0.1962, 0.6387], ["O", 0.1733, 0.1871, 0.8548]]}, "structure_after_r2scan": {"lattice_angstrom": [[9.567, 5.524, 0.0], [-9.567, 5.524, 0.0], [0.0, 0.0, 46.546]], "sites_fractional": [["Ga", 0.9963, 0.4979, 0.6019], ["Ga", 0.1647, 0.8369, 0.6037], ["Ga", 0.9915, 0.9952, 0.6022], ["Ga", 0.1751, 0.3239, 0.6025], ["Ga", 0.3251, 0.6658, 0.6033], ["Ga", 0.3241, 0.1779, 0.6013], ["Ga", 0.4925, 0.4974, 0.6043], ["Ga", 0.6608, 0.8329, 0.6009], ["Ga", 0.4994, 0.0019, 0.6035], ["Ga", 0.6577, 0.3256, 0.6042], ["Ga", 0.827, 0.6619, 0.6033], ["Ga", 0.8352, 0.1681, 0.6014], ["N", 0.1636, 0.67, 0.5887], ["N", 0.3311, 0.0073, 0.5912], ["N", 0.1522, 0.1548, 0.5856], ["N", 0.3305, 0.5025, 0.5899], ["N", 0.4914, 0.8317, 0.5894], ["N", 0.4994, 0.3368, 0.5888], ["N", 0.6609, 0.6633, 0.5885], ["N", 0.8279, 0.9981, 0.5884], ["N", 0.6667, 0.1663, 0.5887], ["N", 0.8256, 0.4936, 0.59], ["N", 0.9951, 0.8285, 0.5899], ["N", 0.0083, 0.336, 0.5896], ["Ga", 0.1667, 0.6674, 0.5471], ["Ga", 0.3329, 0.0012, 0.548], ["Ga", 0.1647, 0.1652, 0.5454], ["Ga", 0.3335, 0.5007, 0.5475], ["Ga", 0.4985, 0.8331, 0.5473], ["Ga", 0.501, 0.3348, 0.5472], ["Ga", 0.6658, 0.6656, 0.5472], ["Ga", 0.8332, 1.0, 0.5468], ["Ga", 0.6667, 0.167, 0.5472], ["Ga", 0.8315, 0.4989, 0.5477], ["Ga", 0.9994, 0.8327, 0.5476], ["Ga", 0.0021, 0.334, 0.5474], ["N", 0.0, 0.5, 0.5332], ["N", 0.1667, 0.8333, 0.5332], ["N", 0.0, 0.0, 0.5332], ["N", 0.1667, 0.3333, 0.5332], ["N", 0.3333, 0.6667, 0.5332], ["N", 0.3333, 0.1667, 0.5332], ["N", 0.5, 0.5, 0.5332], ["N", 0.6667, 0.8333, 0.5332], ["N", 0.5, 0.0, 0.5332], ["N", 0.6667, 0.3333, 0.5332], ["N", 0.8333, 0.6667, 0.5332], ["N", 0.8333, 0.1667, 0.5332], ["Ga", 0.0, 0.5, 0.4912], ["Ga", 0.1667, 0.8333, 0.4912], ["Ga", 0.0, 0.0, 0.4912], ["Ga", 0.1667, 0.3333, 0.4912], ["Ga", 0.3333, 0.6667, 0.4912], ["Ga", 0.3333, 0.1667, 0.4912], ["Ga", 0.5, 0.5, 0.4912], ["Ga", 0.6667, 0.8333, 0.4912], ["Ga", 0.5, 0.0, 0.4912], ["Ga", 0.6667, 0.3333, 0.4912], ["Ga", 0.8333, 0.6667, 0.4912], ["Ga", 0.8333, 0.1667, 0.4912], ["N", 0.1667, 0.6667, 0.4774], ["N", 0.3333, 1.0, 0.4774], ["N", 0.1667, 0.1667, 0.4774], ["N", 0.3333, 0.5, 0.4774], ["N", 0.5, 0.8333, 0.4774], ["N", 0.5, 0.3333, 0.4774], ["N", 0.6667, 0.6667, 0.4774], ["N", 0.8333, 1.0, 0.4774], ["N", 0.6667, 0.1667, 0.4774], ["N", 0.8333, 0.5, 0.4774], ["N", 0.0, 0.8333, 0.4774], ["N", 1.0, 0.3333, 0.4774], ["Ga", 0.1667, 0.6667, 0.4354], ["Ga", 0.3333, 1.0, 0.4354], ["Ga", 0.1667, 0.1667, 0.4354], ["Ga", 0.3333, 0.5, 0.4354], ["Ga", 0.5, 0.8333, 0.4354], ["Ga", 0.5, 0.3333, 0.4354], ["Ga", 0.6667, 0.6667, 0.4354], ["Ga", 0.8333, 1.0, 0.4354], ["Ga", 0.6667, 0.1667, 0.4354], ["Ga", 0.8333, 0.5, 0.4354], ["Ga", 0.0, 0.8333, 0.4354], ["Ga", 1.0, 0.3333, 0.4354], ["N", 0.0, 0.5, 0.4216], ["N", 0.1667, 0.8333, 0.4216], ["N", 0.0, 0.0, 0.4216], ["N", 0.1667, 0.3333, 0.4216], ["N", 0.3333, 0.6667, 0.4216], ["N", 0.3333, 0.1667, 0.4216], ["N", 0.5, 0.5, 0.4216], ["N", 0.6667, 0.8333, 0.4216], ["N", 0.5, 0.0, 0.4216], ["N", 0.6667, 0.3333, 0.4216], ["N", 0.8333, 0.6667, 0.4216], ["N", 0.8333, 0.1667, 0.4216], ["Ga", 0.0, 0.5, 0.3796], ["Ga", 0.1667, 0.8333, 0.3796], ["Ga", 0.0, 0.0, 0.3796], ["Ga", 0.1667, 0.3333, 0.3796], ["Ga", 0.3333, 0.6667, 0.3796], ["Ga", 0.3333, 0.1667, 0.3796], ["Ga", 0.5, 0.5, 0.3796], ["Ga", 0.6667, 0.8333, 0.3796], ["Ga", 0.5, 0.0, 0.3796], ["Ga", 0.6667, 0.3333, 0.3796], ["Ga", 0.8333, 0.6667, 0.3796], ["Ga", 0.8333, 0.1667, 0.3796], ["N", 0.1667, 0.6667, 0.3658], ["N", 0.3333, 1.0, 0.3658], ["N", 0.1667, 0.1667, 0.3658], ["N", 0.3333, 0.5, 0.3658], ["N", 0.5, 0.8333, 0.3658], ["N", 0.5, 0.3333, 0.3658], ["N", 0.6667, 0.6667, 0.3658], ["N", 0.8333, 1.0, 0.3658], ["N", 0.6667, 0.1667, 0.3658], ["N", 0.8333, 0.5, 0.3658], ["N", 0.0, 0.8333, 0.3658], ["N", 1.0, 0.3333, 0.3658], ["H", 0.3333, 1.0, 0.3439], ["H", 0.1667, 0.1667, 0.3439], ["H", 0.3333, 0.5, 0.3439], ["H", 0.5, 0.8333, 0.3439], ["H", 0.6667, 0.6667, 0.3439], ["H", 0.6667, 0.1667, 0.3439], ["H", 0.8333, 0.5, 0.3439], ["H", 0.0, 0.8333, 0.3439], ["H", 1.0, 0.3333, 0.3439], ["Ga", 0.0046, 0.5042, 0.004], ["Ga", 0.1728, 0.8419, 0.0001], ["Ga", 0.0052, 0.0195, 0.9984], ["Ga", 0.1835, 0.3272, 0.9947], ["Ga", 0.3227, 0.6544, 0.0002], ["Ga", 0.3399, 0.1746, 0.997], ["Ga", 0.4895, 0.4896, 0.9959], ["Ga", 0.6674, 0.8282, 0.0016], ["Ga", 0.5008, 0.9959, 0.0014], ["Ga", 0.6723, 0.3375, 0.9992], ["Ga", 0.835, 0.6706, 0.0031], ["Ga", 0.8419, 0.1701, 0.0049], ["N", 0.1677, 0.6728, 0.0147], ["N", 0.339, 0.0057, 0.0147], ["N", 0.1737, 0.1646, 0.0148], ["N", 0.3353, 0.5001, 0.0146], ["N", 0.4976, 0.825, 0.013], ["N", 0.5091, 0.3348, 0.0128], ["N", 0.6624, 0.6579, 0.0141], ["N", 0.8337, 0.0009, 0.0144], ["N", 0.6726, 0.1696, 0.0124], ["N", 0.8365, 0.5027, 0.0147], ["N", 0.002, 0.8432, 0.0115], ["N", 0.0101, 0.3372, 0.0124], ["Ga", 0.1684, 0.6689, 0.0563], ["Ga", 0.3336, 0.0021, 0.0556], ["Ga", 0.1687, 0.1671, 0.0555], ["Ga", 0.3342, 0.4995, 0.0554], ["Ga", 0.4987, 0.8311, 0.0555], ["Ga", 0.5, 0.3336, 0.0547], ["Ga", 0.6639, 0.6634, 0.0557], ["Ga", 0.834, 0.999, 0.0565], ["Ga", 0.6662, 0.1674, 0.0558], ["Ga", 0.8325, 0.4997, 0.0565], ["Ga", 0.0015, 0.8364, 0.055], ["Ga", 0.0041, 0.3346, 0.0557], ["N", 0.0, 0.5, 0.0695], ["N", 0.1667, 0.8333, 0.0695], ["N", 0.0, 0.0, 0.0695], ["N", 0.1667, 0.3333, 0.0695], ["N", 0.3333, 0.6667, 0.0695], ["N", 0.3333, 0.1667, 0.0695], ["N", 0.5, 0.5, 0.0695], ["N", 0.6667, 0.8333, 0.0695], ["N", 0.5, 0.0, 0.0695], ["N", 0.6667, 0.3333, 0.0695], ["N", 0.8333, 0.6667, 0.0695], ["N", 0.8333, 0.1667, 0.0695], ["Ga", 0.0, 0.5, 0.1116], ["Ga", 0.1667, 0.8333, 0.1116], ["Ga", 0.0, 0.0, 0.1116], ["Ga", 0.1667, 0.3333, 0.1116], ["Ga", 0.3333, 0.6667, 0.1116], ["Ga", 0.3333, 0.1667, 0.1116], ["Ga", 0.5, 0.5, 0.1116], ["Ga", 0.6667, 0.8333, 0.1116], ["Ga", 0.5, 0.0, 0.1116], ["Ga", 0.6667, 0.3333, 0.1116], ["Ga", 0.8333, 0.6667, 0.1116], ["Ga", 0.8333, 0.1667, 0.1116], ["N", 0.1667, 0.6667, 0.1253], ["N", 0.3333, 1.0, 0.1253], ["N", 0.1667, 0.1667, 0.1253], ["N", 0.3333, 0.5, 0.1253], ["N", 0.5, 0.8333, 0.1253], ["N", 0.5, 0.3333, 0.1253], ["N", 0.6667, 0.6667, 0.1253], ["N", 0.8333, 1.0, 0.1253], ["N", 0.6667, 0.1667, 0.1253], ["N", 0.8333, 0.5, 0.1253], ["N", 0.0, 0.8333, 0.1253], ["N", 1.0, 0.3333, 0.1253], ["Ga", 0.1667, 0.6667, 0.1674], ["Ga", 0.3333, 1.0, 0.1674], ["Ga", 0.1667, 0.1667, 0.1674], ["Ga", 0.3333, 0.5, 0.1674], ["Ga", 0.5, 0.8333, 0.1674], ["Ga", 0.5, 0.3333, 0.1674], ["Ga", 0.6667, 0.6667, 0.1674], ["Ga", 0.8333, 1.0, 0.1674], ["Ga", 0.6667, 0.1667, 0.1674], ["Ga", 0.8333, 0.5, 0.1674], ["Ga", 0.0, 0.8333, 0.1674], ["Ga", 1.0, 0.3333, 0.1674], ["N", 0.0, 0.5, 0.1811], ["N", 0.1667, 0.8333, 0.1811], ["N", 0.0, 0.0, 0.1811], ["N", 0.1667, 0.3333, 0.1811], ["N", 0.3333, 0.6667, 0.1811], ["N", 0.3333, 0.1667, 0.1811], ["N", 0.5, 0.5, 0.1811], ["N", 0.6667, 0.8333, 0.1811], ["N", 0.5, 0.0, 0.1811], ["N", 0.6667, 0.3333, 0.1811], ["N", 0.8333, 0.6667, 0.1811], ["N", 0.8333, 0.1667, 0.1811], ["Ga", 0.0, 0.5, 0.2232], ["Ga", 0.1667, 0.8333, 0.2232], ["Ga", 0.0, 0.0, 0.2232], ["Ga", 0.1667, 0.3333, 0.2232], ["Ga", 0.3333, 0.6667, 0.2232], ["Ga", 0.3333, 0.1667, 0.2232], ["Ga", 0.5, 0.5, 0.2232], ["Ga", 0.6667, 0.8333, 0.2232], ["Ga", 0.5, 0.0, 0.2232], ["Ga", 0.6667, 0.3333, 0.2232], ["Ga", 0.8333, 0.6667, 0.2232], ["Ga", 0.8333, 0.1667, 0.2232], ["N", 0.1667, 0.6667, 0.2369], ["N", 0.3333, 1.0, 0.2369], ["N", 0.1667, 0.1667, 0.2369], ["N", 0.3333, 0.5, 0.2369], ["N", 0.5, 0.8333, 0.2369], ["N", 0.5, 0.3333, 0.2369], ["N", 0.6667, 0.6667, 0.2369], ["N", 0.8333, 1.0, 0.2369], ["N", 0.6667, 0.1667, 0.2369], ["N", 0.8333, 0.5, 0.2369], ["N", 0.0, 0.8333, 0.2369], ["N", 1.0, 0.3333, 0.2369], ["H", 0.3333, 1.0, 0.2589], ["H", 0.1667, 0.1667, 0.2589], ["H", 0.3333, 0.5, 0.2589], ["H", 0.5, 0.8333, 0.2589], ["H", 0.6667, 0.6667, 0.2589], ["H", 0.6667, 0.1667, 0.2589], ["H", 0.8333, 0.5, 0.2589], ["H", 0.0, 0.8333, 0.2589], ["H", 1.0, 0.3333, 0.2589], ["O", 0.4862, 0.9723, 0.9631], ["Si", 0.1035, 0.899, 0.871], ["Y", 0.4054, 0.6425, 0.6832], ["O", 0.4287, 0.6658, 0.7339], ["Si", 0.7007, 0.5533, 0.8267], ["O", 0.2035, 0.8539, 0.9614], ["O", 0.8354, 0.3811, 0.7865], ["O", 0.1149, 0.7949, 0.7936], ["O", 0.7679, 0.8692, 0.7317], ["O", 0.9683, 0.3502, 0.6876], ["O", 0.6824, 0.4634, 0.8562], ["O", 0.5345, 0.214, 0.836], ["O", 0.6989, 0.377, 0.9584], ["Si", 0.1497, 0.7709, 0.7607], ["Si", 0.9204, 0.3184, 0.8658], ["O", 0.3186, 0.3892, 0.8192], ["Si", 0.8618, 0.2029, 0.6728], ["O", 0.7566, 0.2739, 0.8672], ["Si", 0.4278, 0.8674, 0.8365], ["Y", 0.9417, 0.0894, 0.8466], ["O", 0.7947, 0.9186, 0.8716], ["Si", 0.8401, 0.5138, 0.9477], ["O", 0.969, 0.2941, 0.8348], ["O", 0.0676, 0.7439, 0.8801], ["O", 0.5633, 0.4215, 0.7], ["O", 0.7903, 0.6388, 0.7212], ["O", 0.9993, 0.4883, 0.8699], ["Si", 0.714, 0.6994, 0.9471], ["O", 0.4029, 0.3631, 0.8905], ["O", 0.9796, 0.3764, 0.7419], ["Si", 0.0217, 0.5975, 0.8946], ["Si", 0.4141, 0.0364, 0.8848], ["Si", 0.0012, 0.0594, 0.7757], ["O", 0.9791, 0.5164, 0.9627], ["O", 0.0023, 0.5357, 0.6403], ["O", 0.8944, 0.0313, 0.925], ["O", 0.5169, 0.0058, 0.6423], ["O", 0.2691, 0.0074, 0.8699], ["O", 0.1537, 0.8704, 0.7356], ["Si", 0.567, 0.7204, 0.8083], ["Si", 0.427, 0.8146, 0.7387], ["Si", 0.0107, 0.0261, 0.6746], ["O", 0.5795, 0.9248, 0.7526], ["O", 0.2304, 0.5472, 0.9662], ["O", 0.0181, 0.6091, 0.7535], ["Si", 0.2379, 0.227, 0.8208], ["Y", 0.2085, 0.5048, 0.8314], ["Si", 0.2435, 0.3142, 0.883], ["O", 0.1137, 0.5069, 0.7922], ["O", 0.2142, 0.4353, 0.8754], ["O", 0.6024, 0.281, 0.6425], ["O", 0.3027, 0.7816, 0.761], ["O", 0.2905, 0.4281, 0.6906], ["O", 0.6135, 0.6344, 0.8294], ["O", 0.1703, 0.2299, 0.9146], ["O", 0.0213, 0.9413, 0.8937], ["Y", 0.9302, 0.4967, 0.71], ["Y", 0.4414, 0.3309, 0.9324], ["O", 0.513, 0.542, 0.6453], ["O", 0.1715, 0.1047, 0.6859], ["Si", 0.6665, 0.6825, 0.6519], ["O", 0.7287, 0.827, 0.9655], ["O", 0.5465, 0.5301, 0.7511], ["O", 0.9443, 0.2129, 0.8858], ["O", 0.3989, 0.8444, 0.7062], ["Y", 0.1122, 0.2951, 0.721], ["O", 0.4833, 0.9657, 0.8657], ["Si", 0.7937, 0.7787, 0.7085], ["Y", 0.2411, 0.9225, 0.6937], ["Si", 0.566, 0.1423, 0.6623], ["Si", 0.8617, 0.9105, 0.901], ["O", 0.3093, 0.1406, 0.8079], ["O", 0.2659, 0.4081, 0.7531], ["O", 0.875, 0.5358, 0.914], ["O", 0.5229, 0.2072, 0.8902], ["O", 0.9263, 0.1055, 0.6865], ["O", 0.0776, 0.1155, 0.7463], ["Si", 0.1406, 0.6619, 0.6539], ["Y", 0.3833, 0.3037, 0.6729], ["O", 0.8633, 0.6659, 0.8194], ["O", 0.3647, 0.9657, 0.9157], ["O", 0.173, 0.8193, 0.6442], ["O", 0.8345, 0.6534, 0.9605], ["O", 0.0009, 0.0049, 0.6409], ["O", 0.2826, 0.6526, 0.6446], ["Si", 0.9947, 0.813, 0.809], ["O", 0.1366, 0.6047, 0.9173], ["O", 0.6992, 0.4057, 0.7448], ["O", 0.3687, 0.1296, 0.9582], ["O", 0.2914, 0.723, 0.8415], ["O", 0.7688, 0.754, 0.9153], ["O", 0.0403, 0.1612, 0.9674], ["O", 0.5704, 0.5537, 0.9526], ["O", 0.4128, 0.9674, 0.8122], ["Si", 0.717, 0.9139, 0.7604], ["O", 0.8475, 0.0537, 0.7742], ["O", 0.0814, 0.1509, 0.8048], ["O", 0.6837, 0.794, 0.7838], ["O", 0.433, 0.1204, 0.6816], ["O", 0.9353, 0.871, 0.6906], ["O", 0.2932, 0.2869, 0.6298], ["Si", 0.6828, 0.3553, 0.7786], ["O", 0.0458, 0.9043, 0.8389], ["Si", 0.4084, 0.5439, 0.7584], ["Si", 0.6355, 0.4946, 0.7288], ["Si", 0.3537, 0.9763, 0.9497], ["O", 0.6554, 0.8134, 0.6399], ["O", 0.9588, 0.9019, 0.7866], ["Si", 0.0236, 0.1878, 0.9315], ["O", 0.3376, 0.3431, 0.9721], ["O", 0.5535, 0.8393, 0.8257], ["O", 0.7941, 0.6623, 0.6424], ["O", 0.1227, 0.6633, 0.6886], ["O", 0.7027, 0.1671, 0.6817], ["O", 0.4261, 0.6198, 0.7898], ["O", 0.6454, 0.4492, 0.7993], ["Si", 0.6277, 0.2982, 0.8627], ["Si", 0.9901, 0.4607, 0.7713], ["O", 0.0211, 0.3359, 0.9368], ["Si", 0.1061, 0.5011, 0.9438], ["Si", 0.4483, 0.1259, 0.8086], ["O", 0.6558, 0.7102, 0.6869], ["O", 0.5514, 0.1971, 0.781], ["O", 0.8703, 0.1954, 0.6391], ["O", 0.1802, 0.1919, 0.8557]]}, "definitions": "The barrier for holes is the channel's valence edge less the insulator's, and that for electrons is the insulator's conduction edge less the channel's. By our own rule, the glass's valence edge passes over one filled level for every 20 anions, which in oxides usually puts it 0.2 to 0.7 eV under the highest, and with nitrogen can put it further. Its conduction edge passes over up to as many empty levels that are spread over fewer than ten atoms.", "run_times": ["r²SCAN and HSE06 on the channel's crystal (4 atoms): 11 s on 16 vCPUs (Intel Xeon).", "melt, quench and vibrations of the glass with PET-MAD, 6 runs (116 atoms): 2,917 to 3,143 s each on 4 vCPUs (AMD EPYC).", "r²SCAN relaxation of the glass in the DFT code, 6 runs (116 atoms): 120 to 729 s each on 16 vCPUs (AMD EPYC, Intel Xeon).", "levels of the glass in the DFT code, once with HSE06 and twice with dielectric-dependent PBE0, 6 runs (116 atoms): 244 to 573 s each on 16 vCPUs (AMD EPYC, Intel Xeon).", "melt and quench of the insulator on the channel with PET-MAD, 10 runs (293 atoms): 871 to 1,643 s each on 16 vCPUs (AMD EPYC, Intel Xeon).", "r²SCAN relaxation of the stack in the DFT code, 10 runs (383 atoms): 288 to 1,454 s each on 16 vCPUs (AMD EPYC, Intel Xeon)."]}